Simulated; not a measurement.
{"formula": "LiSrGaN2", "space_group": "C2/m", "property": "elastic stiffness", "method": {"name": "r²SCAN, from the stresses under strains of about 1% with the atoms relaxed, at 0 K", "program": "dft", "known_error": "In our tests of r²SCAN on semiconductors and insulators without moments, the bulk modulus was typically 6% from the measured one (167 crystals), and the shear modulus 4%, mostly too high (57)."}, "notes": ["The constants are the independent ones, in Voigt's notation, with x along a and y in the plane of a and b.", "The first three moduli are a polycrystal's, as Hill's means of Reuss's and Voigt's bounds, and they give the sound speeds and the Debye temperature. The hydrostatic bulk modulus is a single crystal's, in the limit of zero pressure. The minimum conductivity is Cahill's estimate of what vibrations alone would carry in the same solid fully disordered, at high temperature, and isn't the crystal's.", "An elastically stable crystal can still have unstable vibrations.", "The remaining notes are on the crystal's structure and ground state.", "The gap in r²SCAN is typically 20 to 30% too narrow, by our tests."], "values": {"bulk_modulus_GPa": 95.2, "shear_modulus_GPa": 64.6, "young_modulus_GPa": 158, "poisson_ratio": 0.22, "elastically_stable": true, "elastic_constants_GPa": {"C11": 196, "C12": 71.5, "C13": 56.1, "C22": 155, "C23": 40.6, "C33": 178, "C44": 61.8, "C55": 66.6, "C66": 78.7, "C15": 0.3, "C25": 4.1, "C35": -10.4, "C46": 2.5}, "density_g_per_cm3": 4.93, "hydrostatic_bulk_modulus_GPa": 94.2, "bulk_modulus_bounds_GPa": [94.2, 96.2], "shear_modulus_bounds_GPa": [63.6, 65.5], "universal_anisotropy_index": 0.17, "bulk_over_shear_modulus": 1.48, "young_moduli_along_x_y_z_GPa": [155, 126, 157], "linear_compressibilities_along_x_y_z_per_TPa": [2.41, 4.32, 3.88], "longitudinal_sound_speed_km_per_s": 6.07, "transverse_sound_speed_km_per_s": 3.62, "mean_sound_speed_km_per_s": 4.01, "debye_temperature_K": 508, "minimum_lattice_thermal_conductivity_W_per_m_K": 1.3}, "measured": ["Measured on LiSrGaN2 (monoclinic): density 4.914 g/cm³ (173 K, calculated from X-ray cell)."], "structure": {"cell": {"a": 6.071, "b": 10.126, "c": 12.654, "beta": 91.32}, "sites": [["Li", "4i", 0.0936, 0, 0.4177], ["Li", "8j", 0.1299, 0.1829, 0.1818], ["Sr", "4g", 0, 0.3193, 0], ["Sr", "4h", 0, 0.3338, 0.5], ["Sr", "4i", 0.4469, 0, 0.243], ["Ga", "4i", 0.1081, 0, 0.9115], ["Ga", "8j", 0.1515, 0.1626, 0.6879], ["N", "4i", 0.2181, 0, 0.066], ["N", "4i", 0.2486, 0, 0.6096], ["N", "8j", 0.1733, 0.178, 0.3502], ["N", "8j", 0.2027, 0.1593, 0.8429]], "relaxed_in": "r²SCAN", "starting_structure": "a measured one from the Crystallography Open Database"}, "ground_state": {"method": "r²SCAN", "program": "dft", "energy_above_hull_meV_per_atom": 0, "magnetic_order": "none"}, "run_times": {"this_property": ["r²SCAN relaxation in a fixed cell for the elastic constants, 9 runs (30 atoms, 50 k-points): from 11 s (3 steps) to 39 s (6 steps) on 16 vCPUs (AMD EPYC), summing to 3.9 min."]}}